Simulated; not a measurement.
{"formula": "Na3Ce2YS6", "space_group": "C2/m", "property": "orbital make-up of the electronic states", "method": {"name": "r²SCAN, with Löwdin's projections of the states", "program": "our DFT code", "known_error": "In our tests on 61 crystals, our DFT code and VASP agreed within 0.05 eV on a centre and 1 point on a share nine times in ten, but another choice of orbitals often changes a share by 10 to 60% of itself, and typically moves a centre by 0.1 eV, or by 0.3 for an early metal's d and 0.7 for a metal's p."}, "notes": ["Our DFT code projects the states on free atoms' orbitals, made orthogonal by Löwdin's method, and our own script averages over energy, so counts and shares are approximate.", "A shell's centre is the mean energy of the middle 80% of its filled states, over all its element's atoms, and its marks are the means around their 10% and 90% points. Its count includes its share of the bonds, so a formally empty shell has one too.", "The shares of the highest filled and the lowest empty state are means over any states that are degenerate with them. Those within 0.3 eV can differ, since a flatter band nearby can outweigh that state.", "The rest of the states lies in shells that aren't named, such as most elements' outer s, or in no orbital, as between the atoms. Most metals' empty p shells aren't projected on, so their neighbours' counts and shares take in part of that weight.", "The d shells of Ce and Y are wide enough to take in part of the neighbours' states, so their weight in the filled states can be too high.", "These states are calculated without spin–orbit coupling, which would split Ce 4f.", "The remaining notes are on the crystal's structure and ground state.", "r²SCAN leaves the 4f electron of trivalent Ce at the Fermi level, which can make an insulator a metal. A partly filled 4f shell has several states in r²SCAN, and a calculation can end in one that is up to 0.1 eV per atom above the lowest.", "Beside the open 4f shell of trivalent Ce, Eu or Yb, the gap in r²SCAN usually opens at the 4f levels, and was 4 to 8 times too narrow in our tests on five oxides.", "r²SCAN can choose the wrong magnetic order, or give one to a crystal that really has none."], "caution": "The crystal's structure or ground state is in some doubt; see the notes after the results.", "structure": {"cell": {"a": 7.11, "b": 12.321, "c": 7.033, "beta": 109.72}, "sites": [["Na", "2a", 0, 0, 0], ["Na", "4g", 0, 0.3337, 0], ["Ce", "4h", 0, 0.1666, 0.5], ["Y", "2d", 0, 0.5, 0.5], ["S", "4i", 0.2536, 0, 0.7314], ["S", "8j", 0.2396, 0.3381, 0.7332]], "relaxed_in": "r²SCAN", "starting_structure": "a calculated one from the Alexandria database"}, "values": {"filled_shells": {"Ce 5d": {"electrons_per_atom": 1.7, "centre_eV": null, "lower_mark_eV": null, "upper_mark_eV": -2.9}, "Ce 4f": {"electrons_per_atom": 1.2, "centre_eV": -0.36, "lower_mark_eV": -2.6, "upper_mark_eV": 0.0}, "Y 4d": {"electrons_per_atom": 1.7, "centre_eV": null, "lower_mark_eV": null, "upper_mark_eV": -2.9}, "S 3p": {"electrons_per_atom": 4.9, "centre_eV": -3.24, "lower_mark_eV": -4.3, "upper_mark_eV": -2.4}}, "shares_within_0.3_eV_of_the_valence_band_top_percent": {"Ce 4f": 99}, "shares_within_0.3_eV_of_the_conduction_band_bottom_percent": {"Ce 4f": 81, "Ce 5d": 9, "Y 4d": 5, "S 3p": 2, "the rest": 3}, "shares_of_the_highest_filled_state_percent": {"Ce 4f": 100}, "shares_of_the_lowest_empty_state_percent": {"Ce 5d": 56, "Y 4d": 25, "S 3p": 8, "Ce 4f": 1, "the rest": 10}, "other_spins_edge_below_the_valence_band_top_eV": 2.05, "other_spins_edge_above_the_conduction_band_bottom_eV": 0.13, "top_and_bottom_have_opposite_spins": false}, "ground_state": {"method": "r²SCAN", "program": "our DFT code", "energy_above_hull_meV_per_atom": 4, "magnetic_order": "ferromagnetic", "kind_of_order_is_decided_in_this_method": false}, "notes_on_the_results": {"notes": ["Part of Ce 5d lies far down, among the s bands, which pull its lower mark down to −12.9 eV, and can pull its centre too, which comes out at −4.63 eV, so neither is given as a value.", "Part of Y 4d lies far down, among the s bands, which pull its lower mark down to −12.5 eV, and can pull its centre too, which comes out at −4.45 eV, so neither is given as a value.", "Energies are from the valence-band top, and states are counted down to −12 eV, or −17 for Ce 5d, Y 4d and S 3p. A shell may have gaps between its marks, so its centre is a mean and needn't be a level. Weight in a distant band can pull a mark far out, and the centre too.", "The remaining notes are on the crystal's structure and ground state.", "The magnetic order is undecided, since the lowest states are too close to rank with confidence.", "The gap depends on the order: in r²SCAN and on the same k-points, another state, with opposed spins and no net moment, has a gap that is 0.11 eV wider."]}, "run_times": {"this_property": ["Our DFT code, r²SCAN single point with density of states (12 atoms, 5×5×5 k-mesh, 900-point k-mesh for the density of states, spin-polarised): 1.9 min on 16 vCPUs (Intel Xeon)."]}}